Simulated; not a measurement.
{"formula": "Na3BiV2O8", "space_group": "P2_1/c", "property": "electric field gradients and quadrupole couplings", "method": {"name": "r²SCAN", "program": "dft", "known_error": "In our tests on 74 crystals, 83 quadrupole couplings of various elements lay typically 10% from the measured ones, and within 25% four times in five, though small ones can be far off."}, "notes": ["The gradients are for atoms at rest. Vzz is the tensor's principal value of largest size. A coupling is the size of eQVzz/h, for the isotope's tabulated quadrupole moment Q (Stone, IAEA, INDC(NDS)-0833, 2021, and for Bi arXiv:2503.19488). A site's number counts its element's sites in the structure's order. The gradients are calculated with harder PAW data than usual, which can change the gradients at elements other than Bi by about a tenth.", "Spin–orbit coupling is left out, which can move the gradients at and beside Bi. In our tests it moved some heavy elements' by next to nothing, and Bi's in Bi₂Se₃ by over half.", "The remaining notes are on the crystal's structure and ground state.", "With spin–orbit coupling a gap in r²SCAN is usually too narrow, so it needn't be nearer the real one than the gap without."], "structure": {"cell": {"a": 5.48, "b": 9.961, "c": 8.886, "beta": 125.98}, "sites": [["Na", "2a", 0, 0, 0], ["Na", "4e", 0.3019, 0.1396, 0.7979], ["Bi", "2d", 0.5, 0, 0.5], ["V", "4e", 0.211, 0.682, 0.2212], ["O", "4e", 0.1225, 0.1294, 0.4785], ["O", "4e", 0.185, 0.6463, 0.7484], ["O", "4e", 0.2596, 0.5989, 0.3996], ["O", "4e", 0.5104, 0.6436, 0.2112]], "relaxed_in": "r²SCAN", "starting_structure": "a guess, made by putting other elements into another crystal's structure, and relaxing or resizing it with learned potentials"}, "values": {"sites": {"Na1": {"Vzz_1e21_V_per_m2": 2.02, "asymmetry": 0.21, "isotope": "23Na", "quadrupole_coupling_size_MHz": 5.09, "highest_NQR_line_MHz": 2.56}, "Na2": {"Vzz_1e21_V_per_m2": 1.28, "asymmetry": 0.45, "isotope": "23Na", "quadrupole_coupling_size_MHz": 3.21, "highest_NQR_line_MHz": 1.66}, "Bi": {"Vzz_1e21_V_per_m2": 8.77, "asymmetry": 0.09, "Vzz_axis": "at 78° to its shortest bond (to O)", "isotope": "209Bi", "quadrupole_coupling_size_MHz": 89.4, "highest_NQR_line_MHz": 14.9}, "V": {"Vzz_1e21_V_per_m2": 0.86, "asymmetry": 0.78, "isotope": "51V", "quadrupole_coupling_size_MHz": 1.08, "highest_NQR_line_MHz": 0.215}, "O1": {"Vzz_1e21_V_per_m2": 2.64, "asymmetry": 0.48, "isotope": "17O", "quadrupole_coupling_size_MHz": 1.64, "highest_NQR_line_MHz": 0.471}, "O2": {"Vzz_1e21_V_per_m2": 3.49, "asymmetry": 0.35, "isotope": "17O", "quadrupole_coupling_size_MHz": 2.16, "highest_NQR_line_MHz": 0.633}, "O3": {"Vzz_1e21_V_per_m2": -0.92, "asymmetry": 0.77, "isotope": "17O", "quadrupole_coupling_size_MHz": 0.571, "highest_NQR_line_MHz": 0.157}, "O4": {"Vzz_1e21_V_per_m2": 3.33, "asymmetry": 0.73, "isotope": "17O", "quadrupole_coupling_size_MHz": 2.06, "highest_NQR_line_MHz": 0.571}}}, "ground_state": {"method": "r²SCAN", "program": "dft", "energy_above_hull_meV_per_atom": 0, "magnetic_order": "none"}, "notes_on_the_results": {"notes": ["Among the atoms of Bi, Vzz lies along 2 different directions.", "By Löwdin's projections, Bi's p orbital along the axis of Vzz holds 0.49 electrons, and the two across it 0.51 each on average. These counts move charge from anions to cations, so they compare only between sites with like neighbours, and to about 0.03 electron. In our tests an imbalance of under 0.2 electron followed the gradient poorly.", "The remaining notes are on the crystal's structure and ground state.", "Without spin–orbit coupling, a wide gap in r²SCAN of an oxide of Bi is typically within about 10% of the measured edge of absorption."]}, "run_times": {"this_property": ["r²SCAN single point with electric field gradients (28 atoms, 108 k-points, 800 eV cutoff): 34 s on 16 vCPUs (Intel Xeon).", "r²SCAN single point (28 atoms, 108 k-points): 19 s on 16 vCPUs (Intel Xeon).", "Together these used 14 vCPU-minutes."]}}